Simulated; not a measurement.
{"material": "amorphous Nd₀.₉In₀.₁O₁.₅ on Ge", "family": "amorphous insulators on silicon, germanium and other cubic channels", "design": {"channel": "Ge", "host": "Nd", "guest": "In", "share": 0.1, "nitrogen": 0}, "what": "one periodic stack of amorphous Nd₀.₉In₀.₁O₁.₅ and Ge(001), with two interfaces", "formula": "In5Nd43Ge88O88", "method": "A stack is periodic, with two abrupt interfaces on Ge(001), and has no native oxide, interlayer, hydrogen or fixed charge. The insulator has just enough extra anions to take the electrons of the faces' cut bonds. The insulator was melted and quenched between the faces by the learned potential PET-MAD, with every mass set to 25 u, under restraints that keep the channel whole, its back bonds free of anions, the anions apart and the film unpolarised. Then r²SCAN relaxed it for up to about eight steps at one k-point, with the channel's inner planes held, and lined up the two sides by the potentials at their atoms. The insulator's edges are medians over 6 cells of the glass alone, which PET-MAD quenched and r²SCAN relaxed. They are from PBE0 with 1/ε∞ of exact exchange, in one snapshot of PET-MAD's zero-point and 300 K vibrations. The channel's edges are HSE06's at r²SCAN's lattice, with the valence edge raised as spin–orbit coupling raises r²SCAN's. The code is our DFT code, but for the channel's lattice and spin–orbit shift and the glass's ε∞, which are VASP's.", "check_against_measurements": {"summary": "This method failed its check, against internal photoemission from one group on 12 channels and photoemission from seven groups on silicon. Between channels, a change in the insulator's conduction edge over the channel's valence edge was 0.68 eV off (root mean square), where 0.5 was allowed and predicting no change gives 0.70. A change of insulator was 0.69 eV off for electrons, against 0.64, and 0.87 for holes, against 0.92. Without silica, both were about twice as far off as predicting no change. Against internal photoemission, the conduction edges of insulators other than silica lay 0.5 eV too low on silicon, on average, and 0.5 eV too high on germanium. Barriers for holes were 0.7 eV too high on average, and Al₂O₃'s and HfO₂'s on silicon 0.9 to 2.3 eV too high. Nine of the alloy channels weren't compared, SiGe among them. The channel's gap, which the barrier for electrons subtracts, is unchecked, as are the density, the permittivity and the bonds.", "properties": {}}, "known_limit": "Where our DFT code holds a lanthanide's 4f shell in the core, it uses pslibrary's PAW files with an added f projector. That projector was set by agreement with VASP, so a repeat in VASP isn't wholly independent.", "caveats": ["The potential feels no long-range field, and it sets where the ions near the interface end up, and so the interface's dipole. Melting eight pairs again in r²SCAN moved their mean barriers by up to 0.7 eV, and the standard errors leave that out.", "A stack has a gap if r²SCAN gives it over 0.3 eV at its one k-point. The others are averaged in, and the mean is unsound if they are the majority.", "The learned potential treated Nd as La. DFT has Nd with its 4f shell in the core, so the edges leave out any 4f levels.", "By our own rule, a cell is partly crystallised if its cations' strongest Bragg peak is over half a perfect crystal's. Glassy ones have 0.15 to 0.4 of it, and some lie between.", "The hybrid's gaps of these glasses can miss those of real films by about 2 eV either way. Silica's is 9.9 eV against a measured 8.9 (Afanas'ev and Stesmans, 2000)."], "this_stack": {"electron_barrier_ev": 1.767, "hole_barrier_ev": 2.168, "r2scan_gap_at_one_k_point_ev": 0.917}, "mean_of_all_stacks": {"electron_barrier_ev": 2.263, "hole_barrier_ev": 1.672, "percent_with_a_gap": 80.0}, "partly_crystallised": false, "strongest_bragg_peak_of_the_cations": 0.348, "mean_atom_of_the_channel_faces": {"bonds_to_insulator_anions": 2.0, "bonds_to_insulator_cations": 0.0, "bonds_along_the_face": 0.0, "share_with_under_four_bonds": 0.0}, "largest_force_left_ev_angstrom": 0.06, "quench_ps": 13.8, "structure_from_learned_potential": {"lattice_angstrom": [[11.361, 0.0, 0.0], [0.0, 11.361, 0.0], [0.0, 0.0, 34.746]], "sites_fractional": [["Ge", 0.9918, 0.9751, 0.4101], ["Ge", 0.273, 0.2711, 0.4138], ["Ge", 0.9874, 0.4968, 0.4008], ["Ge", 0.2695, 0.7686, 0.4072], ["Ge", 0.4881, 0.9959, 0.4116], ["Ge", 0.7777, 0.2755, 0.4077], ["Ge", 0.4753, 0.4865, 0.4086], ["Ge", 0.7786, 0.772, 0.4092], ["Ge", 0.1317, 0.3724, 0.3686], ["Ge", 0.3768, 0.1314, 0.3701], ["Ge", 0.1257, 0.8725, 0.3669], ["Ge", 0.3749, 0.6242, 0.3665], ["Ge", 0.6227, 0.3779, 0.3702], ["Ge", 0.8824, 0.1239, 0.3694], ["Ge", 0.6295, 0.88, 0.3715], ["Ge", 0.8682, 0.6304, 0.3644], ["Ge", 0.0046, 0.2491, 0.3277], ["Ge", 0.251, 0.0044, 0.3283], ["Ge", 0.0011, 0.7498, 0.326], ["Ge", 0.2487, 0.5005, 0.3268], ["Ge", 0.5022, 0.251, 0.3282], ["Ge", 0.751, 0.003, 0.3286], ["Ge", 0.5048, 0.7537, 0.3286], ["Ge", 0.7447, 0.4998, 0.3269], ["Ge", 0.125, 0.125, 0.2861], ["Ge", 0.375, 0.375, 0.2861], ["Ge", 0.125, 0.625, 0.2861], ["Ge", 0.375, 0.875, 0.2861], ["Ge", 0.625, 0.125, 0.2861], ["Ge", 0.875, 0.375, 0.2861], ["Ge", 0.625, 0.625, 0.2861], ["Ge", 0.875, 0.875, 0.2861], ["Ge", 0.0, 0.0, 0.2452], ["Ge", 0.25, 0.25, 0.2452], ["Ge", 0.0, 0.5, 0.2452], ["Ge", 0.25, 0.75, 0.2452], ["Ge", 0.5, 0.0, 0.2452], ["Ge", 0.75, 0.25, 0.2452], ["Ge", 0.5, 0.5, 0.2452], ["Ge", 0.75, 0.75, 0.2452], ["Ge", 0.125, 0.375, 0.2044], ["Ge", 0.375, 0.125, 0.2044], ["Ge", 0.125, 0.875, 0.2044], ["Ge", 0.375, 0.625, 0.2044], ["Ge", 0.625, 0.375, 0.2044], ["Ge", 0.875, 0.125, 0.2044], ["Ge", 0.625, 0.875, 0.2044], ["Ge", 0.875, 0.625, 0.2044], ["Ge", 0.0, 0.25, 0.1635], ["Ge", 0.25, 0.0, 0.1635], ["Ge", 0.0, 0.75, 0.1635], ["Ge", 0.25, 0.5, 0.1635], ["Ge", 0.5, 0.25, 0.1635], ["Ge", 0.75, 0.0, 0.1635], ["Ge", 0.5, 0.75, 0.1635], ["Ge", 0.75, 0.5, 0.1635], ["Ge", 0.125, 0.125, 0.1226], ["Ge", 0.375, 0.375, 0.1226], ["Ge", 0.125, 0.625, 0.1226], ["Ge", 0.375, 0.875, 0.1226], ["Ge", 0.625, 0.125, 0.1226], ["Ge", 0.875, 0.375, 0.1226], ["Ge", 0.625, 0.625, 0.1226], ["Ge", 0.875, 0.875, 0.1226], ["Ge", 0.0031, 0.9983, 0.0831], ["Ge", 0.2495, 0.25, 0.079], ["Ge", 0.0014, 0.4983, 0.0791], ["Ge", 0.2516, 0.7493, 0.0811], ["Ge", 0.4993, 0.0015, 0.0803], ["Ge", 0.7501, 0.2499, 0.0784], ["Ge", 0.5077, 0.4922, 0.08], ["Ge", 0.7551, 0.745, 0.0827], ["Ge", 0.1206, 0.3712, 0.0354], ["Ge", 0.3791, 0.1266, 0.037], ["Ge", 0.1305, 0.8814, 0.0415], ["Ge", 0.3781, 0.62, 0.0424], ["Ge", 0.6311, 0.3726, 0.0326], ["Ge", 0.8761, 0.1131, 0.0414], ["Ge", 0.6279, 0.8679, 0.0441], ["Ge", 0.8797, 0.6292, 0.0388], ["Ge", 0.0135, 0.2111, 0.9976], ["Ge", 0.2399, 0.0111, 0.9968], ["Ge", 0.9921, 0.7779, 0.001], ["Ge", 0.2697, 0.4899, 0.999], ["Ge", 0.4816, 0.262, 0.9908], ["Ge", 0.7637, 0.9703, 0.0024], ["Ge", 0.5183, 0.7326, 0.0038], ["Ge", 0.7458, 0.5254, 0.9941], ["O", 0.8925, 0.4863, 0.763], ["O", 0.3693, 0.8911, 0.4213], ["O", 0.3871, 0.8006, 0.611], ["O", 0.6292, 0.6327, 0.9831], ["Nd", 0.6421, 0.4492, 0.5469], ["Nd", 0.9484, 0.3904, 0.911], ["Nd", 0.5916, 0.2353, 0.8408], ["Nd", 0.2743, 0.3813, 0.5157], ["O", 0.8813, 0.8122, 0.6821], ["O", 0.1467, 0.9926, 0.5938], ["O", 0.065, 0.0246, 0.452], ["Nd", 0.485, 0.0034, 0.9222], ["Nd", 0.8865, 0.6834, 0.5953], ["O", 0.7057, 0.2352, 0.787], ["O", 0.6856, 0.7435, 0.612], ["O", 0.2348, 0.7556, 0.457], ["Nd", 0.5584, 0.6088, 0.6495], ["Nd", 0.3527, 0.4067, 0.9096], ["O", 0.1677, 0.36, 0.671], ["O", 0.2523, 0.5508, 0.9528], ["O", 0.0698, 0.7376, 0.9592], ["O", 0.553, 0.8013, 0.6861], ["O", 0.2935, 0.5779, 0.8721], ["O", 0.9107, 0.7548, 0.5302], ["O", 0.2464, 0.9425, 0.7847], ["Nd", 0.8359, 0.3785, 0.6327], ["O", 0.6506, 0.692, 0.844], ["O", 0.6219, 0.5286, 0.7834], ["O", 0.4169, 0.3585, 0.8424], ["O", 0.8794, 0.0109, 0.8098], ["In", 0.2371, 0.8351, 0.5755], ["O", 0.3718, 0.3843, 0.4309], ["O", 0.6103, 0.6804, 0.5321], ["O", 0.9924, 0.1698, 0.7458], ["O", 0.5208, 0.5274, 0.8965], ["O", 0.6295, 0.43, 0.6127], ["O", 0.9473, 0.1693, 0.5246], ["O", 0.7286, 0.708, 0.4515], ["O", 0.9747, 0.2631, 0.6065], ["Nd", 0.4246, 0.6525, 0.4979], ["O", 0.6332, 0.0622, 0.8734], ["O", 0.948, 0.554, 0.8709], ["Nd", 0.5877, 0.7232, 0.7492], ["O", 0.4643, 0.1324, 0.8003], ["O", 0.1093, 0.7263, 0.6047], ["O", 0.3414, 0.0713, 0.8735], ["O", 0.7509, 0.8542, 0.9032], ["Nd", 0.064, 0.8861, 0.6541], ["O", 0.8093, 0.513, 0.9481], ["O", 0.3769, 0.5285, 0.669], ["O", 0.9453, 0.5568, 0.6442], ["O", 0.5181, 0.5702, 0.4471], ["O", 0.7672, 0.2147, 0.4545], ["Nd", 0.1669, 0.2017, 0.6216], ["O", 0.1336, 0.1199, 0.9794], ["O", 0.2516, 0.8696, 0.6845], ["O", 0.7621, 0.1631, 0.644], ["Nd", 0.2693, 0.237, 0.8154], ["O", 0.2221, 0.2235, 0.4597], ["O", 0.4087, 0.0531, 0.7039], ["O", 0.3736, 0.3785, 0.9825], ["O", 0.1052, 0.1196, 0.8355], ["O", 0.5035, 0.0469, 0.4595], ["Nd", 0.8805, 0.9154, 0.7487], ["O", 0.9411, 0.2227, 0.9523], ["Nd", 0.9309, 0.2072, 0.8113], ["O", 0.254, 0.2534, 0.7458], ["Nd", 0.0026, 0.2335, 0.4658], ["Nd", 0.7363, 0.927, 0.6506], ["In", 0.7479, 0.772, 0.5052], ["O", 0.1573, 0.3178, 0.8968], ["In", 0.9926, 0.3416, 0.5532], ["O", 0.689, 0.5669, 0.6973], ["O", 0.8433, 0.2544, 0.8739], ["O", 0.2433, 0.5802, 0.517], ["Nd", 0.2235, 0.7478, 0.7449], ["Nd", 0.5501, 0.8518, 0.5714], ["O", 0.0554, 0.0859, 0.6711], ["Nd", 0.2005, 0.0547, 0.7284], ["Nd", 0.6577, 0.1178, 0.5009], ["O", 0.8838, 0.8748, 0.4293], ["O", 0.5911, 0.9114, 0.7812], ["O", 0.6861, 0.0349, 0.9639], ["Nd", 0.8192, 0.075, 0.9131], ["O", 0.2815, 0.9649, 0.9498], ["O", 0.3791, 0.855, 0.5291], ["O", 0.18, 0.3395, 0.5708], ["Nd", 0.2734, 0.739, 0.9209], ["Nd", 0.6129, 0.6946, 0.9133], ["O", 0.7628, 0.0333, 0.7118], ["O", 0.113, 0.5943, 0.708], ["Nd", 0.896, 0.6221, 0.7081], ["In", 0.8925, 0.1588, 0.6913], ["Nd", 0.5714, 0.207, 0.6206], ["O", 0.0482, 0.5853, 0.4359], ["O", 0.8971, 0.8995, 0.6059], ["Nd", 0.158, 0.1094, 0.9039], ["O", 0.4712, 0.7909, 0.9592], ["Nd", 0.1263, 0.5641, 0.8373], ["Nd", 0.176, 0.5498, 0.6473], ["O", 0.4055, 0.718, 0.7837], ["O", 0.8956, 0.7839, 0.8386], ["Nd", 0.0672, 0.9031, 0.8278], ["O", 0.4579, 0.4672, 0.5268], ["O", 0.8783, 0.8765, 0.9797], ["O", 0.5515, 0.9947, 0.6225], ["O", 0.9903, 0.9778, 0.8955], ["Nd", 0.373, 0.3304, 0.693], ["O", 0.1116, 0.3744, 0.8029], ["O", 0.1313, 0.7718, 0.8761], ["O", 0.792, 0.7339, 0.761], ["Nd", 0.4741, 0.5733, 0.8321], ["Nd", 0.706, 0.3927, 0.7403], ["Nd", 0.9729, 0.9722, 0.5506], ["O", 0.4824, 0.2154, 0.9422], ["Nd", 0.721, 0.8928, 0.8375], ["Nd", 0.9396, 0.767, 0.906], ["O", 0.8797, 0.3432, 0.6977], ["Nd", 0.8177, 0.6024, 0.8147], ["O", 0.4522, 0.8272, 0.8822], ["O", 0.0578, 0.3987, 0.5], ["Nd", 0.5723, 0.0958, 0.7427], ["Nd", 0.0693, 0.3723, 0.7356], ["Nd", 0.2646, 0.9551, 0.4821], ["O", 0.1347, 0.8656, 0.5227], ["O", 0.8943, 0.3798, 0.4216], ["In", 0.4189, 0.9115, 0.6632], ["O", 0.6143, 0.2362, 0.5508], ["O", 0.5686, 0.2785, 0.7053], ["O", 0.0666, 0.8909, 0.7319], ["O", 0.3761, 0.2353, 0.6348], ["O", 0.8583, 0.4723, 0.5656], ["O", 0.7107, 0.9403, 0.5267], ["Nd", 0.0766, 0.6582, 0.4951], ["O", 0.1033, 0.7072, 0.7936], ["Nd", 0.4124, 0.9309, 0.8217]]}, "structure_after_r2scan": {"lattice_angstrom": [[11.361, 0.0, 0.0], [0.0, 11.361, 0.0], [0.0, 0.0, 34.746]], "sites_fractional": [["Ge", 0.9941, 0.9748, 0.4107], ["Ge", 0.2648, 0.2775, 0.4138], ["Ge", 0.9866, 0.4894, 0.4029], ["Ge", 0.2721, 0.7698, 0.409], ["Ge", 0.4894, 0.994, 0.4154], ["Ge", 0.7771, 0.2685, 0.4079], ["Ge", 0.4714, 0.491, 0.4114], ["Ge", 0.78, 0.769, 0.411], ["Ge", 0.13, 0.3758, 0.3674], ["Ge", 0.3762, 0.1302, 0.3734], ["Ge", 0.128, 0.8715, 0.3677], ["Ge", 0.3756, 0.6248, 0.3673], ["Ge", 0.6219, 0.38, 0.3729], ["Ge", 0.8819, 0.1217, 0.369], ["Ge", 0.6278, 0.8782, 0.3736], ["Ge", 0.8703, 0.627, 0.3663], ["Ge", 0.0037, 0.2489, 0.3272], ["Ge", 0.2526, 0.0048, 0.3287], ["Ge", 0.001, 0.7485, 0.3265], ["Ge", 0.2497, 0.5025, 0.3262], ["Ge", 0.5011, 0.2509, 0.3294], ["Ge", 0.7493, 0.9996, 0.3286], ["Ge", 0.5048, 0.7539, 0.3287], ["Ge", 0.7446, 0.4997, 0.3275], ["Ge", 0.125, 0.125, 0.2861], ["Ge", 0.375, 0.375, 0.2861], ["Ge", 0.125, 0.625, 0.2861], ["Ge", 0.375, 0.875, 0.2861], ["Ge", 0.625, 0.125, 0.2861], ["Ge", 0.875, 0.375, 0.2861], ["Ge", 0.625, 0.625, 0.2861], ["Ge", 0.875, 0.875, 0.2861], ["Ge", 0.0, 0.0, 0.2452], ["Ge", 0.25, 0.25, 0.2452], ["Ge", 0.0, 0.5, 0.2452], ["Ge", 0.25, 0.75, 0.2452], ["Ge", 0.5, 0.0, 0.2452], ["Ge", 0.75, 0.25, 0.2452], ["Ge", 0.5, 0.5, 0.2452], ["Ge", 0.75, 0.75, 0.2452], ["Ge", 0.125, 0.375, 0.2044], ["Ge", 0.375, 0.125, 0.2044], ["Ge", 0.125, 0.875, 0.2044], ["Ge", 0.375, 0.625, 0.2044], ["Ge", 0.625, 0.375, 0.2044], ["Ge", 0.875, 0.125, 0.2044], ["Ge", 0.625, 0.875, 0.2044], ["Ge", 0.875, 0.625, 0.2044], ["Ge", 0.0, 0.25, 0.1635], ["Ge", 0.25, 0.0, 0.1635], ["Ge", 0.0, 0.75, 0.1635], ["Ge", 0.25, 0.5, 0.1635], ["Ge", 0.5, 0.25, 0.1635], ["Ge", 0.75, 0.0, 0.1635], ["Ge", 0.5, 0.75, 0.1635], ["Ge", 0.75, 0.5, 0.1635], ["Ge", 0.125, 0.125, 0.1226], ["Ge", 0.375, 0.375, 0.1226], ["Ge", 0.125, 0.625, 0.1226], ["Ge", 0.375, 0.875, 0.1226], ["Ge", 0.625, 0.125, 0.1226], ["Ge", 0.875, 0.375, 0.1226], ["Ge", 0.625, 0.625, 0.1226], ["Ge", 0.875, 0.875, 0.1226], ["Ge", 0.0025, 0.9985, 0.0832], ["Ge", 0.2468, 0.2515, 0.0789], ["Ge", 1.0, 0.4983, 0.0793], ["Ge", 0.2514, 0.7498, 0.081], ["Ge", 0.4973, 0.0021, 0.0806], ["Ge", 0.7477, 0.2513, 0.0789], ["Ge", 0.5054, 0.4933, 0.08], ["Ge", 0.7529, 0.7456, 0.083], ["Ge", 0.1164, 0.371, 0.0345], ["Ge", 0.373, 0.1259, 0.0369], ["Ge", 0.1269, 0.8793, 0.0409], ["Ge", 0.3763, 0.6198, 0.0415], ["Ge", 0.6254, 0.3732, 0.0322], ["Ge", 0.8719, 0.1124, 0.0425], ["Ge", 0.6232, 0.8663, 0.0442], ["Ge", 0.8747, 0.6271, 0.0391], ["Ge", 0.0025, 0.211, 0.9975], ["Ge", 0.2291, 0.0161, 0.9963], ["Ge", 0.9864, 0.7742, 0.0012], ["Ge", 0.2662, 0.4899, 0.9984], ["Ge", 0.4721, 0.2626, 0.991], ["Ge", 0.7589, 0.9706, 0.0036], ["Ge", 0.5161, 0.7318, 0.0024], ["Ge", 0.7397, 0.5261, 0.9939], ["O", 0.8797, 0.4846, 0.7662], ["O", 0.3671, 0.8912, 0.4267], ["O", 0.37, 0.7972, 0.6149], ["O", 0.6292, 0.6374, 0.9803], ["Nd", 0.6138, 0.4392, 0.5543], ["Nd", 0.9363, 0.382, 0.9097], ["Nd", 0.5694, 0.228, 0.8387], ["Nd", 0.2391, 0.3754, 0.5155], ["O", 0.8694, 0.8083, 0.6866], ["O", 0.121, 0.9788, 0.5973], ["O", 0.067, 0.0226, 0.4533], ["Nd", 0.4666, 0.008, 0.9202], ["Nd", 0.8661, 0.6706, 0.5989], ["O", 0.6919, 0.2268, 0.7876], ["O", 0.6652, 0.7271, 0.6156], ["O", 0.226, 0.749, 0.4581], ["Nd", 0.5416, 0.5987, 0.656], ["Nd", 0.3306, 0.412, 0.9078], ["O", 0.1481, 0.3517, 0.672], ["O", 0.2442, 0.5537, 0.9532], ["O", 0.0579, 0.7368, 0.9584], ["O", 0.5395, 0.7916, 0.6896], ["O", 0.2633, 0.5775, 0.8718], ["O", 0.8927, 0.7422, 0.534], ["O", 0.2431, 0.9342, 0.7846], ["Nd", 0.8102, 0.3775, 0.6365], ["O", 0.6325, 0.697, 0.8445], ["O", 0.6122, 0.5236, 0.7885], ["O", 0.3983, 0.3576, 0.8426], ["O", 0.8704, 0.9987, 0.8095], ["In", 0.2178, 0.8224, 0.5796], ["O", 0.3667, 0.3866, 0.4311], ["O", 0.5884, 0.6652, 0.535], ["O", 0.9663, 0.1651, 0.7466], ["O", 0.4925, 0.54, 0.8976], ["O", 0.6044, 0.4213, 0.6187], ["O", 0.8959, 0.14, 0.5254], ["O", 0.7416, 0.6992, 0.4537], ["O", 0.9578, 0.2648, 0.612], ["Nd", 0.4007, 0.6354, 0.5036], ["O", 0.6165, 0.0612, 0.8726], ["O", 0.9357, 0.526, 0.8642], ["Nd", 0.58, 0.72, 0.7531], ["O", 0.4464, 0.1262, 0.7994], ["O", 0.0926, 0.7159, 0.6105], ["O", 0.3372, 0.0748, 0.8731], ["O", 0.7334, 0.8631, 0.9052], ["Nd", 0.0434, 0.878, 0.6562], ["O", 0.8088, 0.4949, 0.9507], ["O", 0.3569, 0.5215, 0.673], ["O", 0.9225, 0.5524, 0.649], ["O", 0.4981, 0.5815, 0.45], ["O", 0.7675, 0.2064, 0.4546], ["Nd", 0.1492, 0.1912, 0.6238], ["O", 0.1208, 0.1206, 0.9785], ["O", 0.2296, 0.863, 0.6883], ["O", 0.7388, 0.1738, 0.6458], ["Nd", 0.2581, 0.2225, 0.8145], ["O", 0.1987, 0.2438, 0.4588], ["O", 0.3954, 0.0412, 0.7061], ["O", 0.3661, 0.3778, 0.9801], ["O", 0.0977, 0.1045, 0.8348], ["O", 0.5259, 0.0416, 0.4617], ["Nd", 0.8601, 0.9169, 0.748], ["O", 0.9187, 0.2269, 0.9554], ["Nd", 0.9215, 0.1929, 0.8132], ["O", 0.2366, 0.2393, 0.745], ["Nd", 0.9824, 0.2191, 0.4693], ["Nd", 0.7157, 0.9063, 0.6535], ["In", 0.7268, 0.7573, 0.5084], ["O", 0.1414, 0.3089, 0.8974], ["In", 0.9607, 0.321, 0.5568], ["O", 0.6719, 0.5644, 0.7035], ["O", 0.8277, 0.2536, 0.8734], ["O", 0.2102, 0.5739, 0.521], ["Nd", 0.2121, 0.742, 0.7484], ["Nd", 0.5333, 0.8367, 0.5746], ["O", 0.0375, 0.0756, 0.6737], ["Nd", 0.1882, 0.041, 0.7289], ["Nd", 0.6782, 0.1113, 0.5067], ["O", 0.8862, 0.874, 0.4293], ["O", 0.5822, 0.9094, 0.7837], ["O", 0.6756, 0.0397, 0.9679], ["Nd", 0.7875, 0.0928, 0.9146], ["O", 0.2732, 0.9703, 0.95], ["O", 0.3598, 0.8358, 0.533], ["O", 0.1567, 0.2793, 0.5641], ["Nd", 0.2631, 0.739, 0.9169], ["Nd", 0.5917, 0.7073, 0.9116], ["O", 0.7389, 0.0278, 0.7101], ["O", 0.0952, 0.5919, 0.7136], ["Nd", 0.8805, 0.6171, 0.7129], ["In", 0.8708, 0.155, 0.691], ["Nd", 0.5542, 0.1916, 0.6201], ["O", 0.0442, 0.5687, 0.4404], ["O", 0.8748, 0.884, 0.6098], ["Nd", 0.145, 0.0938, 0.9015], ["O", 0.4606, 0.7938, 0.9597], ["Nd", 0.1076, 0.531, 0.8333], ["Nd", 0.1554, 0.5472, 0.6547], ["O", 0.3965, 0.7106, 0.7847], ["O", 0.8891, 0.7783, 0.8444], ["Nd", 0.0582, 0.8917, 0.822], ["O", 0.4266, 0.4544, 0.5302], ["O", 0.8715, 0.8741, 0.9818], ["O", 0.5429, 0.983, 0.6232], ["O", 0.9581, 0.006, 0.9018], ["Nd", 0.3535, 0.3195, 0.6934], ["O", 0.0945, 0.3515, 0.8017], ["O", 0.1314, 0.8405, 0.8817], ["O", 0.7834, 0.7365, 0.7651], ["Nd", 0.4612, 0.5702, 0.833], ["Nd", 0.6922, 0.3892, 0.7449], ["Nd", 0.9527, 0.9525, 0.5546], ["O", 0.4795, 0.2098, 0.9437], ["Nd", 0.7162, 0.8908, 0.8389], ["Nd", 0.9341, 0.8107, 0.9089], ["O", 0.8582, 0.3401, 0.7008], ["Nd", 0.8044, 0.6036, 0.8175], ["O", 0.4338, 0.8259, 0.8834], ["O", 0.0221, 0.3787, 0.5049], ["Nd", 0.5584, 0.0947, 0.7434], ["Nd", 0.0482, 0.3546, 0.7355], ["Nd", 0.2506, 0.9348, 0.4851], ["O", 0.1151, 0.8549, 0.5251], ["O", 0.9004, 0.3644, 0.4221], ["In", 0.4021, 0.9007, 0.6665], ["O", 0.6076, 0.2307, 0.5541], ["O", 0.5445, 0.2802, 0.7134], ["O", 0.0523, 0.8857, 0.7427], ["O", 0.3561, 0.2181, 0.6376], ["O", 0.8267, 0.462, 0.5705], ["O", 0.6906, 0.9242, 0.5317], ["Nd", 0.0575, 0.6641, 0.496], ["O", 0.1029, 0.6958, 0.7989], ["Nd", 0.4056, 0.9252, 0.8213]]}, "definitions": "The barrier for holes is the channel's valence edge less the insulator's, and that for electrons is the insulator's conduction edge less the channel's. By our own rule, the glass's valence edge passes over one filled level for every 20 anions, which in oxides usually puts it 0.2 to 0.7 eV under the highest, and with nitrogen can put it further. Its conduction edge passes over up to as many empty levels that are spread over fewer than ten atoms.", "run_times": ["r²SCAN and HSE06 on the channel's crystal in our DFT code (8 atoms): 44 s on 16 vCPUs (Intel Xeon).", "melt, quench and vibrations of the glass with PET-MAD, 6 runs (95 atoms): 1,326 to 1,377 s each on 4 vCPUs (AMD EPYC).", "r²SCAN relaxation of the glass in our DFT code, 6 runs (95 atoms): 189 to 937 s each on 16 vCPUs (AMD EPYC).", "levels of the glass in our DFT code, once with HSE06 and twice with dielectric-dependent PBE0, 6 runs (95 atoms): 258 to 744 s each on 16 vCPUs (AMD EPYC, Intel Xeon).", "melt and quench of the insulator on the channel with PET-MAD, 10 runs (224 atoms): 914 to 1,237 s each on 16 vCPUs (AMD EPYC, Intel Xeon).", "r²SCAN relaxation of the stack in our DFT code, 10 runs (224 atoms): 381 to 754 s each on 16 vCPUs (AMD EPYC, Intel Xeon)."]}